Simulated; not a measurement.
{"formula": "Sr2YSbO6", "space_group": "P2_1/c", "property": "point defect", "of": {"defect": "Y vacancy"}, "method": {"name": "HSE06 supercell at one k-point, with the atoms held where r²SCAN left them after a search in PBEsol, and corrected for its size", "program": "VASP 6.6.1, with our DFT code for the band gap and the permittivities, and pydefect 0.10.1 for the correction", "known_error": "This sort of defect wasn't checked systematically, but donors' levels deeper than 0.1 eV were 0.3 eV from measured ones on average, and anion vacancies' 0.5 eV; it binds localised holes less deeply than our study in r²SCAN, by up to 2 eV in the widest gaps."}, "notes": ["Charges from +3 to −3 were calculated, in a supercell of 80 atoms whose images lie 11.6 Å apart. There, at one mean-value k-point, away from Γ, VASP relaxed 60 defect structures with PBEsol, and then, with r²SCAN, the best at each charge that the defect held. A relaxation stops, often at its first step in the second functional, once it is predicted to gain under 4 meV more in the first or 8 meV in the second, and that gain is counted. One that runs out of steps may have up to 50 meV left. The size correction (after Kumagai and Oba) uses a static permittivity of 15.4 to 17.5 by axis.", "The remaining notes are on the crystal's structure and ground state.", "The gap in r²SCAN is typically 20 to 30% too narrow, by our tests."], "caution": "Some of these results are doubtful; see the notes after them.", "values": {"stable_charges": null, "transition_levels": null}, "structure": {"cell": {"a": 5.814, "b": 5.865, "c": 10.07, "beta": 125.03}, "sites": [["Sr", "4e", 0.2583, 0.0328, 0.7505], ["Y", "2a", 0, 0, 0], ["Sb", "2d", 0.5, 0, 0.5], ["O", "4e", 0.1893, 0.0201, 0.2651], ["O", "4e", 0.2683, 0.7008, 0.039], ["O", "4e", 0.3438, 0.228, 0.0414]], "relaxed_in": "r²SCAN", "starting_structure": "a calculated one from the Materials Project"}, "ground_state": {"method": "r²SCAN", "program": "our DFT code", "energy_above_hull_meV_per_atom": 0, "magnetic_order": "none"}, "notes_on_the_results": {"notes": ["VASP then ran HSE06 on eight of the defect's structures and on the perfect cell, with the atoms held. Those are the states that were stable in r²SCAN or might become so, and the hybrid hasn't tested any other charge. The valence-band top is the perfect cell's highest level, moved by r²SCAN's step from its k-point to the true top, and the gap of 5.8 eV is HSE06's by our DFT code. These values leave out spin–orbit coupling, which hardly changes the ground state's gap.", "Its levels in HSE06 aren't settled, since not every run finished soundly.", "Counting from the valence-band top, the study from r²SCAN's energies, in the same gap, has (+3/+1) at 1.06 eV; (+1/0) at 1.32 eV; (0/−2) unsettled at 1.34 eV; (−2/−3) at 1.80 eV. That study's energy at a charge of −2 isn't plain r²SCAN's, whose self-interaction tends to spread a carrier. The trapped hole's energy is taken from its orbital, as calculated in the same structure without that carrier. Not all of that study's levels are settled.", "These further numbers aren't settled. By HSE06's own states, at +3, +2, +1, 0, −1, −2 and −3, (+3/+1) lies 1.14 eV above the valence-band top, the metastable (−2/−3) lies 1.33 eV above the valence-band top, (+1/0) lies 1.40 eV above the valence-band top and (0/−3) lies 1.52 eV above the valence-band top.", "The remaining notes are on the crystal's structure and ground state.", "Learned potentials relaxed some other structures of this formula and put them higher, and DFT didn't calculate them, so one may still be lower."]}, "run_times": {"this_property": ["Our DFT code, r²SCAN single point (20 atoms, 36 k-points): 12 s on 4 vCPUs (AMD EPYC).", "Our DFT code, HSE06 single point with band energies (20 atoms, 24 k-points, bands at 4 k-points): 97 s on 16 vCPUs (AMD EPYC).", "Our DFT code, r²SCAN single point with band energies (20 atoms, 64 k-points, bands at 4 k-points): 16 s on 4 vCPUs (AMD EPYC).", "Our DFT code, r²SCAN DFPT Γ-point phonons, permittivity and Born charges with their ground state (20 atoms, 36 k-points, further k-points of its own for the field's response): 40 s on 16 vCPUs (AMD EPYC).", "pydefect, finite-size charge corrections, 81 runs: 2 to 4 s each on 4 vCPUs, summing to 3.1 min.", "Its runs, timed or not, include those on the perfect crystal, and the semilocal search for the defect's structures."]}}